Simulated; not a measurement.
{"formula": "MgZnSi2As4", "space_group": "I-4", "property": "electronic permittivity and Born charges", "method": {"name": "HSE06 perturbation theory, with the ions held, on the structure from r²SCAN", "program": "dft", "known_error": "In our tests of HSE06 on 19 crystals without moments, the electronic permittivity was typically 2% from the measured one, and at worst 35% too low."}, "notes": ["The indices and the reflectance, at normal incidence, hold well below the gap and above the vibrations, and the polarisability is by Clausius and Mossotti's relation. A single permittivity is a mean over directions, and the single index and the reflectance follow from the mean electronic permittivity. The principal indices are listed lowest first, and the birefringence is their spread.", "Tensors have x along a and y in the plane of a and b, and a Born tensor is that of the atom at its site's listed position, with a row for each direction of the field. An element's sites are numbered in the structure's order.", "The structure's stability wasn't tested in HSE06.", "The remaining notes are on the crystal's structure and ground state.", "The gap in r²SCAN is typically 20 to 30% too narrow, by our tests."], "caution": "Some of these results are doubtful; see the notes after them.", "structure": {"cell": {"a": 5.742, "c": 10.893}, "sites": [["Mg", "2a", 0, 0, 0], ["Zn", "2c", 0, 0.5, 0.25], ["Si", "2b", 0, 0, 0.5], ["Si", "2d", 0, 0.5, 0.75], ["As", "8g", 0.2253, 0.2425, 0.6282]], "relaxed_in": "r²SCAN", "starting_structure": "a calculated one from the Open Quantum Materials Database"}, "values": {"electronic_permittivity": 9.42, "refractive_index": 3.07, "principal_refractive_indices": [3.057, 3.057, 3.093], "birefringence": 0.036, "reflectance_below_the_gap": 0.259, "electronic_polarisability_Å3_per_formula_unit": 31.6, "electronic_permittivity_tensor": [[9.35, 0, 0], [0, 9.35, 0], [0, 0, 9.57]], "born_charges_e": [{"site": "Mg", "mean": 1.8, "tensor": [[1.87, 0.17, 0], [-0.17, 1.87, 0], [0, 0, 1.66]]}, {"site": "Zn", "mean": 1.97, "tensor": [[2.2, -0.13, 0], [0.13, 2.2, 0], [0, 0, 1.52]]}, {"site": "Si1", "mean": 1.9, "tensor": [[1.68, -0.22, 0], [0.22, 1.68, 0], [0, 0, 2.36]]}, {"site": "Si2", "mean": 1.95, "tensor": [[2.04, 0.45, 0], [-0.45, 2.04, 0], [0, 0, 1.77]]}, {"site": "As", "mean": -1.91, "tensor": [[-1.89, 0.07, 0.05], [0.21, -2.0, -0.06], [0, 0.09, -1.83]]}]}, "ground_state": {"method": "r²SCAN", "program": "dft", "energy_above_hull_meV_per_atom": 14, "magnetic_order": "none"}, "notes_on_the_results": {"notes": ["Where the gap without exact exchange is narrow or closed, as it is here, HSE06's electronic permittivity can be far off."]}, "run_times": {"this_property": ["HSE06 single point (8 atoms, 4×4×4 k-mesh): 18 s on 16 vCPUs (AMD EPYC).", "HSE06 DFPT permittivity and Born charges with their ground state (8 atoms, 4×4×4 k-mesh, 6×6×6 k-mesh for the field's response in a reduced basis, 3×3×3 k-mesh for the exact exchange in that response): 12 min on 32 vCPUs (AMD EPYC).", "Together these used 6.4 vCPU-hours."]}}